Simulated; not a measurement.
{"formula": "AgB3O5", "space_group": "Pna2_1", "property": "surface energy and band edges", "of": {"face": "(1 0 0)", "termination": "O, with O at 0.30 Å and B at 0.51 Å beneath it as cut"}, "method": {"name": "r²SCAN on a slab, with HSE06 for the band edges that are marked so", "program": "dft", "known_error": "In our tests on ten faces, ionisation energies were on average 0.4 eV off in HSE06 and 0.8 in r²SCAN, and up to 1.1 and 1.7 too low (MgO), and seven faces' affinities 0.3 and 0.4 eV off on average, and up to 0.9 and 1.2; the surface energy is untested."}, "notes": ["The cut parts groups that share a corner in the crystal, and leaves the bridging O on only one of them. Such a face may bond again in a way that wasn't found, and lie much lower.", "The band edges are the crystal's own, and leave out the face's states in the gap.", "The cut breaks 6.2 Ag–O (2.45 Å) and 6.2 B–O (1.44 Å) bonds per nm², for the two new faces together.", "The slab is bare and stoichiometric. A learned potential (PET-OMat) chose its cut and starting positions, from which r²SCAN relaxed it, with its middle held. A reconstruction may have been missed.", "The remaining notes are on the crystal's structure and ground state.", "r²SCAN puts Cu's and Ag's filled d levels too high, so such a compound's gap is typically 0.8 to 1.5 eV too narrow, and can close."], "structure": {"cell": {"a": 10.349, "b": 8.317, "c": 3.874}, "sites": [["Ag", "4a", 0.0776, 0.0877, 0], ["B", "4a", 0.028, 0.3981, 0.4226], ["B", "4a", 0.1636, 0.7447, 0.1554], ["B", "4a", 0.1861, 0.4584, 0.9647], ["O", "4a", 0.035, 0.7448, 0.0617], ["O", "4a", 0.0727, 0.5072, 0.7214], ["O", "4a", 0.1324, 0.3518, 0.2137], ["O", "4a", 0.2058, 0.8882, 0.2849], ["O", "4a", 0.2352, 0.6095, 0.1166]], "relaxed_in": "r²SCAN", "starting_structure": "a calculated one from the Materials Project", "slab": {"atoms": 72, "thickness_A": 20.7, "surface_cell": {"a": 3.87, "b": 8.32, "gamma": 90.0}}}, "values": {"surface_energy_J_per_m2": 1.18, "ionisation_energy_eV": 8.01, "electron_affinity_eV": 5.3, "ionisation_energy_hse06_eV": 9.02, "electron_affinity_hse06_eV": 5.01, "gap_at_face_eV": 2.05, "filled_surface_states_above_valence_top_eV": 0.66, "tensile_surface_stress_averaged_over_directions_N_per_m": 0.3, "outer_atoms_move_out_from_slab_middle_A": {"O": 0.02}}, "ground_state": {"method": "r²SCAN", "program": "dft", "energy_above_hull_meV_per_atom": 7, "magnetic_order": "none"}, "notes_on_the_results": {"notes": ["The remaining notes are on the crystal's structure and ground state.", "The crystal lies 7 meV per atom above another structure of this formula, one built by analogy with a form of LiB₃O₅, in space group Pna2_1 too but 11% larger in volume."]}, "run_times": {"this_property": ["The learned potential PET-OMat, first guess at the structure, which DFT may not use (36 atoms): 16 s on 4 vCPUs (AMD EPYC).", "The learned potential PET-OMat, screening and relaxations of candidate slabs, 8 runs: from 10 s (at most 128 atoms) to 17 min (at most 200 atoms, 6 faces) on 16 vCPUs, summing to 43 min.", "r²SCAN single point, 14 runs: from 12 s (36 atoms, 18 k-points, cell with vacuum) to 12 min (216 atoms, 30 k-points, cell with vacuum) on 16 vCPUs (AMD EPYC), summing to 43 min.", "r²SCAN single point, 6 runs (36 atoms): from 21 s (8 k-points, cell with vacuum) to 40 s (54 k-points) on 4 vCPUs (AMD EPYC), summing to 2.9 min.", "r²SCAN relaxation in a fixed cell, 4 runs (10 k-points, cell with vacuum): from 26 s (36 atoms, 10 steps) to 81 s (108 atoms, 12 steps) on 16 vCPUs (AMD EPYC), summing to 3.0 min.", "r²SCAN single point with band energies, 2 runs (cell with vacuum): 69 s (72 atoms, 18 k-points, bands at 35 k-points) and 1.7 min (108 atoms, 12 k-points, bands at 26 k-points) on 16 vCPUs (AMD EPYC).", "r²SCAN single point with band energies, 2 runs (36 atoms, bands at 1 k-point): 19 s (30 k-points) and 20 s (32 k-points) on 4 vCPUs (AMD EPYC).", "HSE06 single point with band energies (36 atoms, 32 k-points, bands at 1 k-point): 70 s on 16 vCPUs (AMD EPYC).", "HSE06 single point, 2 runs (8 k-points, cell with vacuum): 44 s (36 atoms) and 2.3 min (72 atoms) on 16 vCPUs (AMD EPYC).", "Together these used 26 vCPU-hours.", "These runs were for 5 cuts of its faces together."]}}